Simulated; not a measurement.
{"formula": "Ti2Au8Al", "space_group": "Immm", "property": "plasma frequency and Fermi velocity", "method": {"name": "r²SCAN", "program": "The DFT code and BoltzTraP2 26.3.1", "known_error": "In our tests on 28 metals, its plasma frequencies missed the measured ones by 13% in the median and were mostly too high, most of all in the magnets Fe and FeSn, at 1.7 and 2.6 times the measured."}, "notes": ["BoltzTraP2 interpolated the bands from 454 irreducible k-points. The sums over the Fermi surface are at 300 K, without spin–orbit coupling. The plasma frequency is Drude's, unscreened. All electrons are taken to have one mean free path λ, which isn't calculated. Correlations that make electrons heavier are left out."], "values": {"plasma_frequency_eV": 3.51, "rms_fermi_velocity_1e5_m_per_s": 4.11, "resistivity_times_mean_free_path_1e-16_ohm_m2": 17.6, "lowest_plasma_frequency_eV": 2.2, "highest_plasma_frequency_eV": 4.32, "resistivity_times_mean_free_path_along_best_axis_1e-16_ohm_m2": 11.8, "resistivity_times_mean_free_path_along_worst_axis_1e-16_ohm_m2": 40.0}, "structure": {"cell": {"a": 4.588, "b": 6.565, "c": 12.574}, "sites": [["Ti", "4i", 0, 0, 0.199], ["Au", "4g", 0, 0.2118, 0], ["Au", "4j", 0.5, 0, 0.3313], ["Au", "8l", 0, 0.2841, 0.3627], ["Al", "2c", 0.5, 0.5, 0]], "relaxed_in": "r²SCAN", "starting_structure": "a calculated one from the Alexandria database"}, "ground_state": {"method": "r²SCAN", "program": "dft", "energy_above_hull_meV_per_atom": 75, "magnetic_order": "none"}, "notes_on_the_results": {"notes": ["The plasma frequency is 4.32 eV along a, 3.68 along b and 2.20 along c, with a root mean square of 3.51. On their own k-mesh, these sums have 0.48 states per eV and atom at the Fermi level.", "The resistivity times λ is 11.8 × 10⁻¹⁶ Ω m² along a, 16.5 along b and 40.0 along c, with a harmonic mean of 17.6."]}, "run_times": {"this_property": ["r²SCAN single point with band energies, 5 runs (11 atoms, 240 k-points): from 14 s (bands at 320 k-points) to 20 s (bands at 188 k-points) on 16 vCPUs, summing to 86 s.", "BoltzTraP2, band interpolation and Boltzmann transport, 3 runs (11 atoms): from 4 s (6 bands, 77 irreducible k-points) to 5 s (7 bands, 188 irreducible k-points) on 4 vCPUs (AMD EPYC), summing to 13 s.", "Together these used 24 vCPU-minutes."]}}